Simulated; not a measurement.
{"formula": "V6O5F19", "space_group": "P1", "property": "electric field gradients and quadrupole couplings", "method": {"name": "r²SCAN+U+rVV10 (U = 1 eV on V)", "program": "dft", "known_error": "In our tests on 74 crystals, none a known magnet or with a U, 83 quadrupole couplings lay typically 10% from the measured ones, but small ones can be far off, and in four salts with nearly degenerate d orbitals Fe's Mössbauer splittings were mostly 1.6 to 3 times too large."}, "notes": ["The gradients are for atoms at rest. Vzz is the tensor's principal value of largest size. A coupling is the size of eQVzz/h, for the isotope's tabulated quadrupole moment Q (Stone, IAEA, INDC(NDS)-0833, 2021). A site's number counts its element's sites in the structure's order.", "The gradients are those of the magnetic state, whose order, uneven filling of the orbitals or slight distortion can give a site a gradient or an asymmetry that the structure's symmetry forbids. Where it makes a site's atoms differ, the largest is given. An NQR line leaves out the hyperfine field of that order, which would split it.", "The remaining notes are on the crystal's structure and ground state.", "In our tests on five chlorides and bromides, the gap in r²SCAN with a U was up to 1.5 eV too narrow. We have tested no fluoride, whose gap may be several eV too narrow.", "r²SCAN+U+rVV10 can choose the wrong magnetic order, or give one to a crystal that really has none.", "A U can give moments to a compound with one d electron that really has none, as it does the metal SrVO₃, and VO₂, whose ions really pair."], "caution": "Some of these results are doubtful; see the notes after them.", "values": {"sites": {"V1": {"Vzz_1e21_V_per_m2": -7.35, "asymmetry": 0.72, "Vzz_axis": "towards a neighbouring F", "isotope": "51V", "quadrupole_coupling_size_MHz": 9.25, "highest_NQR_line_MHz": 1.87}, "V2": {"Vzz_1e21_V_per_m2": 8.83, "asymmetry": 0.93, "Vzz_axis": "at 90° to its shortest bond (to O)", "isotope": "51V", "quadrupole_coupling_size_MHz": 11.1, "highest_NQR_line_MHz": 2.16}, "V3": {"Vzz_1e21_V_per_m2": 10.7, "asymmetry": 0.65, "Vzz_axis": "at 90° to its shortest bond (to O)", "isotope": "51V", "quadrupole_coupling_size_MHz": 13.4, "highest_NQR_line_MHz": 2.75}, "V4": {"Vzz_1e21_V_per_m2": -7.62, "asymmetry": 0.87, "Vzz_axis": "towards a neighbouring F", "isotope": "51V", "quadrupole_coupling_size_MHz": 9.58, "highest_NQR_line_MHz": 1.89}, "V5": {"Vzz_1e21_V_per_m2": 3.56, "asymmetry": 0.82, "Vzz_axis": "towards a neighbouring F", "isotope": "51V", "quadrupole_coupling_size_MHz": 4.47, "highest_NQR_line_MHz": 0.889}, "V6": {"Vzz_1e21_V_per_m2": 10.6, "asymmetry": 0.65, "Vzz_axis": "at 88° to its shortest bond (to O)", "isotope": "51V", "quadrupole_coupling_size_MHz": 13.3, "highest_NQR_line_MHz": 2.72}, "O1": {"Vzz_1e21_V_per_m2": -4.06, "asymmetry": 0.15, "isotope": "17O", "quadrupole_coupling_size_MHz": 2.51, "highest_NQR_line_MHz": 0.751}, "O2": {"Vzz_1e21_V_per_m2": -4.01, "asymmetry": 0.41, "isotope": "17O", "quadrupole_coupling_size_MHz": 2.48, "highest_NQR_line_MHz": 0.722}, "O3": {"Vzz_1e21_V_per_m2": 3.8, "asymmetry": 0.86, "isotope": "17O", "quadrupole_coupling_size_MHz": 2.35, "highest_NQR_line_MHz": 0.637}, "O4": {"Vzz_1e21_V_per_m2": -3.89, "asymmetry": 0.25, "isotope": "17O", "quadrupole_coupling_size_MHz": 2.41, "highest_NQR_line_MHz": 0.714}, "O5": {"Vzz_1e21_V_per_m2": 3.93, "asymmetry": 0.8, "isotope": "17O", "quadrupole_coupling_size_MHz": 2.44, "highest_NQR_line_MHz": 0.665}, "F1": {"Vzz_1e21_V_per_m2": 7.05, "asymmetry": 0.74}, "F2": {"Vzz_1e21_V_per_m2": -7.08, "asymmetry": 0.95}, "F3": {"Vzz_1e21_V_per_m2": 7.9, "asymmetry": 0.35}, "F4": {"Vzz_1e21_V_per_m2": 12.2, "asymmetry": 0.42}, "F5": {"Vzz_1e21_V_per_m2": 13.3, "asymmetry": 0.15}, "F6": {"Vzz_1e21_V_per_m2": 4.53, "asymmetry": 0.62}, "F7": {"Vzz_1e21_V_per_m2": 7.97, "asymmetry": 0.36}, "F8": {"Vzz_1e21_V_per_m2": 7.06, "asymmetry": 0.96}, "F9": {"Vzz_1e21_V_per_m2": 4.67, "asymmetry": 0.54}, "F10": {"Vzz_1e21_V_per_m2": 8.31, "asymmetry": 0.55}, "F11": {"Vzz_1e21_V_per_m2": -7.23, "asymmetry": 0.85}, "F12": {"Vzz_1e21_V_per_m2": 9.91, "asymmetry": 0.23}, "F13": {"Vzz_1e21_V_per_m2": 12.1, "asymmetry": 0.37}, "F14": {"Vzz_1e21_V_per_m2": 13.7, "asymmetry": 0.05}, "F15": {"Vzz_1e21_V_per_m2": 9.78, "asymmetry": 0.08}, "F16": {"Vzz_1e21_V_per_m2": 10.6, "asymmetry": 0.25}, "F17": {"Vzz_1e21_V_per_m2": 7.2, "asymmetry": 0.92}, "F18": {"Vzz_1e21_V_per_m2": 8.21, "asymmetry": 0.53}, "F19": {"Vzz_1e21_V_per_m2": -6.8, "asymmetry": 1.0}}}, "structure": {"cell": {"a": 5.007, "b": 5.42, "c": 13.782, "alpha": 81.55, "beta": 89.82, "gamma": 88.21}, "sites": [["V", "1a", 0, 0, 0], ["V", "1a", 0.0191, 0.6458, 0.6656], ["V", "1a", 0.4177, 0.7084, 0.3292], ["V", "1a", 0.4635, 0.4941, 0.001], ["V", "1a", 0.5025, 0.1129, 0.6732], ["V", "1a", 0.9305, 0.1926, 0.3438], ["O", "1a", 0.1703, 0.2457, 0.9712], ["O", "1a", 0.1835, 0.8944, 0.6381], ["O", "1a", 0.1774, 0.5584, 0.2975], ["O", "1a", 0.2846, 0.7458, 0.97], ["O", "1a", 0.7756, 0.9461, 0.3757], ["F", "1a", 0.0935, 0.5513, 0.7883], ["F", "1a", 0.0961, 0.239, 0.4503], ["F", "1a", 0.0969, 0.888, 0.1195], ["F", "1a", 0.2556, 0.0399, 0.3024], ["F", "1a", 0.2931, 0.4172, 0.6361], ["F", "1a", 0.3527, 0.0658, 0.7872], ["F", "1a", 0.356, 0.3914, 0.1193], ["F", "1a", 0.3556, 0.7256, 0.4523], ["F", "1a", 0.5857, 0.1072, 0.5517], ["F", "1a", 0.586, 0.4303, 0.889], ["F", "1a", 0.6045, 0.7788, 0.2228], ["F", "1a", 0.6889, 0.1206, 0.0397], ["F", "1a", 0.6999, 0.7953, 0.7069], ["F", "1a", 0.6601, 0.4334, 0.3716], ["F", "1a", 0.765, 0.6124, 0.0382], ["F", "1a", 0.7876, 0.2823, 0.7042], ["F", "1a", 0.8589, 0.6111, 0.5573], ["F", "1a", 0.8651, 0.9407, 0.89], ["F", "1a", 0.8501, 0.2766, 0.2209]], "relaxed_in": "r²SCAN+U+rVV10 (U = 1 eV on V)", "starting_structure": "a calculated one from the Materials Project"}, "ground_state": {"method": "r²SCAN+U+rVV10", "program": "dft", "energy_above_hull_meV_per_atom": 25, "magnetic_order": "antiferromagnetic"}, "notes_on_the_results": {"notes": ["By Löwdin's projections, V2's d orbitals hold 3.01 electrons, and dxy + dx²−y² − (dxz + dyz)/2 − dz² is +0.26, with z along the axis of Vzz; V3's d orbitals hold 3.04 electrons, and dxy + dx²−y² − (dxz + dyz)/2 − dz² is +0.32, with z along the axis of Vzz; V6's d orbitals hold 3.04 electrons, and dxy + dx²−y² − (dxz + dyz)/2 − dz² is +0.31, with z along the axis of Vzz. These counts move charge from anions to cations, so they compare only between sites with like neighbours, and to about 0.03 electron. A positive imbalance makes Vzz more positive, but uneven p orbitals, which aren't counted, often outweigh it.", "Where the asymmetry is near 1, Vzz's sign and axis say little.", "The remaining notes are on the crystal's structure and ground state.", "The crystal's relaxation moved far from the starting structure.", "Started from a learned potential's guess instead, DFT relaxes the crystal into another form, with space group P1 and 11.94 Å³ per atom, which is 7 meV per atom lower.", "Another structure of this formula, one from the Materials Project in space group P1 too but with its atoms arranged differently, lies 10 meV per atom below the crystal.", "The electrons with a U may settle in several states, and this is the lowest that a search found in this cell."]}, "run_times": {"this_property": ["r²SCAN+U+rVV10 single point with electric field gradients (60 atoms, 60 k-points, spin-polarised): 6.4 min on 16 vCPUs (Intel Xeon).", "r²SCAN+U+rVV10 single point (60 atoms, 60 k-points, spin-polarised): 6.5 min on 16 vCPUs (Intel Xeon).", "Together these used 3.4 vCPU-hours."]}}